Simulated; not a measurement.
{"formula": "Zr3Sn2Se8", "space_group": "C2/m", "property": "point defect", "of": {"defect": "Nb on Zr's site", "site": ["Zr", "4h", 0, 0.2623, 0.5]}, "method": {"name": "HSE06 supercell at one k-point, with the atoms held where r²SCAN+rVV10 left them after a search in PBEsol, and corrected for its size", "program": "VASP 6.6.1, with our DFT code for the band gap and the permittivities, our DFT code for the step to the valence-band top, and pydefect 0.10.1 for the correction", "known_error": "Twenty donors' levels were 0.13 eV from measured ones on average, but the eight deeper than 0.1 eV were 0.3 off and the worst 1.2. Any check of this hybrid's levels against measurement, here or in the notes, used r²SCAN's step from the supercell's highest filled level to the valence-band top. None was repeated with the hybrid's own step, which is used here. That step is calculated in our DFT code, and is taken to be the same in VASP."}, "notes": ["Charges from +1 to −1 were calculated, in a supercell of 52 atoms whose images lie 10.2 Å apart. There, at one mean-value k-point, away from Γ, VASP relaxed 13 defect structures with PBEsol, and then, with r²SCAN+rVV10, the best at each charge that the defect held. A relaxation stops, often at its first step in the second functional, once it is predicted to gain under 4 meV more in the first or 8 meV in the second, and that gain is counted. One that runs out of steps may have up to 50 meV left. The size correction (after Kumagai and Oba) uses a static permittivity of 35 to 97 by axis. Of two sites it is on the one that is lowest at a charge of +1, by 0.13 eV in PBEsol. Its other charges were started only there, and on another site its levels may differ.", "Where Nb has a partly filled d or f shell, its levels are less sure, since its structures and spins come from semilocal functionals, and a hybrid too can misplace such a shell.", "Each charge's spin was chosen at a k-point that splits degenerate levels, and in PBEsol unless another came close there, so a higher one may be the true one. Only the nearest neighbours are listed, so longer bonds may be left out."], "caution": "The crystal's structure or ground state is in some doubt; see the notes after the results.", "values": {"host_band_gap_eV": 0.9, "stable_charges": [1, 0, -1], "transition_levels": [{"charges": "+1/0", "above_valence_band_eV": 0.46, "below_conduction_band_eV": 0.44}, {"charges": "0/-1", "above_valence_band_eV": 0.74, "below_conduction_band_eV": 0.15}]}, "structure": {"cell": {"a": 14.494, "b": 7.68, "c": 6.749, "beta": 107.25}, "sites": [["Zr", "2a", 0, 0, 0], ["Zr", "4h", 0, 0.2623, 0.5], ["Sn", "4i", 0.2513, 0, 0.8341], ["Se", "4i", 0.1093, 0, 0.3982], ["Se", "4i", 0.3835, 0, 0.5614], ["Se", "8j", 0.1119, 0.2426, 0.9013]], "relaxed_in": "r²SCAN+rVV10", "starting_structure": "a calculated one from the Alexandria database"}, "ground_state": {"method": "r²SCAN+rVV10", "program": "our DFT code", "energy_above_hull_meV_per_atom": 82, "magnetic_order": "none"}, "notes_on_the_results": {"notes": ["VASP then ran HSE06 on three of the defect's structures and on the perfect cell, with the atoms held. Those are the states that were stable in r²SCAN or might become so, with any other spin that lay lowest in PBEsol but that neither of the two could hold, and the hybrid hasn't tested any other charge. The valence-band top is the perfect cell's highest level, moved by HSE06's own step from its k-point to the true top, and the gap of 0.9 eV is HSE06's by our DFT code. These values leave out spin–orbit coupling, which hardly changes the ground state's gap. The step from the perfect cell's highest filled level to the valence-band top is 0.50 eV, by two HSE06 runs in our DFT code on r²SCAN+rVV10's structures: the perfect supercell at its one k-point, and the crystal's own cell on a k-mesh. Having only one k-point shifts that level, usually downwards through the exact exchange, and counting the step from it cancels that error.", "As the Fermi level rises through the gap, the defect's charge goes from +1 to 0, then −1. (+1/0) lies 0.46 eV above the valence-band top and 0.44 eV below the conduction-band bottom. (0/−1) lies 0.74 eV above the valence-band top and 0.15 eV below the conduction-band bottom.", "Counting from the valence-band top, the study from r²SCAN+rVV10's energies, in the same gap, has (+1/0) at 0.47 eV; (0/−1) at 0.71 eV.", "At a charge of +1, it has 6 Se at 2.44 to 2.80 Å, where Zr had 6 Se at 2.60 to 2.77 Å. At a charge of 0, with one unpaired electron and 72% of the atoms' spin on one Nb, it has 6 Se at 2.52 to 2.79 Å, where Zr had 6 Se at 2.60 to 2.77 Å. At a charge of −1, with two unpaired electrons and 76% of the atoms' spin on one Nb, it has 6 Se at 2.54 to 2.77 Å, where Zr had 6 Se at 2.60 to 2.77 Å.", "The remaining notes are on the crystal's structure and ground state.", "At its size, the gap in r²SCAN+rVV10 is typically 20 to 40% too narrow, by our tests, and can be under half the real one."]}, "run_times": {"this_property": ["Our DFT code, r²SCAN single point, 2 runs (13 atoms): 13 s (30 k-points) and 20 s (120 k-points) on 4 vCPUs (Intel Xeon).", "Our DFT code, r²SCAN single point with band energies, 2 runs (13 atoms, 72 k-points): 12 s (bands at 37 k-points) and 16 s (bands at 117 k-points) on 16 vCPUs (AMD EPYC).", "Our DFT code, r²SCAN single point with band energies, 2 runs (13 atoms): 17 s (60 k-points, bands at 4 k-points) and 19 s (72 k-points, bands at 17 k-points) on 4 vCPUs.", "Our DFT code, HSE06 single point with band energies (13 atoms, 48 k-points, bands at 3 k-points): 7.1 min on 16 vCPUs (Intel Xeon).", "Our DFT code, r²SCAN DFPT Γ-point phonons, permittivity and Born charges with their ground state (13 atoms, 72 k-points, 252-point k-mesh for the density and further k-points of its own for the field's response): 5.4 min on 16 vCPUs (Intel Xeon).", "pydefect, finite-size charge corrections, 15 runs: 2 to 3 s each on 4 vCPUs, summing to 31 s.", "Our DFT code, HSE06 single point of the perfect supercell for the step to the valence-band top (52 atoms, 1 k-point): 15 s on 16 vCPUs (Intel Xeon).", "Our DFT code, HSE06 single point with band edges for the step to the valence-band top (13 atoms, 64 k-points): 18 s on 16 vCPUs (Intel Xeon).", "Its runs, timed or not, include those on the perfect crystal, and the semilocal search for the defect's structures."]}}